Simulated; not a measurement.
{"formula": "K4Ge(P2S6)2", "space_group": "C2/c", "property": "relaxed structure and ground state", "method": {"name": "r²SCAN-L", "program": "VASP 6.6.1", "in_general": "The crystal is relaxed with density functional theory in VASP, a plane-wave PAW code, using r²SCAN-L, a meta-GGA functional that takes the density's Laplacian in place of the orbitals' kinetic energy, with spin. DFT starts from a learned potential's guess (PET-MAD or PET-OMat) where that lies near the starting structure, and from the starting structure too where the guess goes far. A few collinear magnetic orders are tried wherever a moment survives, and the relaxation keeps the starting symmetry unless such an order lowers it. All this is at 0 K, for perfectly ordered crystals, without zero-point energy, spin–orbit coupling, a Hubbard U or long-range dispersion forces. VASP gives the energies, forces and stresses, and our own optimiser moves the atoms and the cell, with the stress corrected for the finite cutoff. With moments it converges badly in VASP at these settings. In our tests on 16 small magnets a tenth of its runs failed, and only four crystals had a result after four or more hours on 16 CPUs. Four elements that it doesn't take here converged in it to energies that seem too low by over 0.1 eV per atom, and a compound could do the same.", "caveats": ["In our tests this functional took one or more elements, which it isn't run on, to energies that seem too low by over 0.1 eV per atom. A compound could do the same."]}, "values": {"volume_Å3_per_atom": 26.3, "density_g_per_cm3": 2.22, "formation_energy_eV_per_atom": -0.749, "band_gap_eV": 2.29, "least_direct_gap_eV": 2.33, "magnetic_order": "none"}, "structure": {"cell": {"a": 12.215, "b": 7.873, "c": 23.343, "beta": 100.21}, "sites": [["K", "8f", 0.1003, 0.0856, 0.1836], ["K", "8f", 0.1852, 0.4798, 0.5445], ["Ge", "4e", 0, 0.5397, 0.25], ["P", "8f", 0.0979, 0.2877, 0.8748], ["P", "8f", 0.1477, 0.4351, 0.3838], ["S", "8f", 0.0398, 0.3031, 0.4191], ["S", "8f", 0.0642, 0.323, 0.6793], ["S", "8f", 0.079, 0.2087, 0.952], ["S", "8f", 0.1419, 0.3744, 0.2917], ["S", "8f", 0.1933, 0.1557, 0.8302], ["S", "8f", 0.1948, 0.0756, 0.578]], "relaxed_in": "r²SCAN-L", "starting_structure": "a measured one from the Crystallography Open Database", "before_relaxation": {"space_group": "C2/c", "cell": {"a": 12.169, "b": 7.838, "c": 23.185, "beta": 100.19}, "sites": [["K", "8f", 0.0974, 0.0821, 0.1841], ["K", "8f", 0.1862, 0.4786, 0.5458], ["Ge", "4e", 0, 0.5367, 0.25], ["P", "8f", 0.0955, 0.2906, 0.874], ["P", "8f", 0.1473, 0.4357, 0.3834], ["S", "8f", 0.0406, 0.3019, 0.4192], ["S", "8f", 0.0655, 0.3275, 0.6797], ["S", "8f", 0.0764, 0.2097, 0.9511], ["S", "8f", 0.1413, 0.3722, 0.2922], ["S", "8f", 0.1899, 0.159, 0.8285], ["S", "8f", 0.1951, 0.0711, 0.5783]]}}, "measured": ["Measured at an unlisted temperature: a = 12.169 Å, b = 7.838 Å, c = 23.185 Å and β = 100.19° (Morris et al., Journal of the American Chemical Society, 2012; COD 4119038). The relaxed volume is 1.5% larger. In the measured cell, the relaxed fractional coordinates put every atom within 0.06 Å of its measured place."], "notes_on_the_results": {"notes": ["Relaxed K₄Ge(P₂S₆)₂: space group C2/c, 42 atoms in the primitive cell, 26.30 Å³ per atom, 2.22 g/cm³", "Neighbours: K1 has 8 S at 3.17 to 3.90 Å [1 more S at 4.02 Å]. K2 has 10 S at 3.27 to 3.99 Å [1 more S at 4.75 Å]. Ge has 4 S (2 at 2.23 and 2 at 2.25 Å) [GeS₄ tetrahedron, angles 105 to 122°]. P1 and P2 have 3 S at 1.96 to 2.19 Å and 1 P at 2.27 Å. S1 and S6 have 1 P at 1.97 Å and 3 K at 3.17 to 3.47 Å. S2 has 1 P at 2.17 Å, 1 Ge at 2.23 Å (P–S–Ge 95°) and 2 K at 3.25 and 3.91 Å. S3 and S5 have 1 P at 1.96 to 1.99 Å and 3 K (2 at 3.30 to 3.39 and 1 at 3.88 to 3.90 Å). S4 has 1 P at 2.19 Å, 1 Ge at 2.25 Å (P–S–Ge 101°) and 3 K (1 at 3.37, 1 at 3.52 and 1 at 3.86 Å). The shortest K–P distance is 3.72 Å.", "Formation energy: −0.749 eV per atom, from bcc K (space group Im-3m), Ge (space group Fd-3m), black P (space group Cmce; measured enthalpies usually start from red P or else from white P, which lies higher) and orthorhombic S₈ (space group Fddd).", "Magnetism: no moments survive from a start with parallel spins.", "Band gap (r²SCAN-L): 2.29 eV, indirect, from a point near k = (0.38, 0, −0.62) to a point near k = (0, 0.19, 0). At their nearest, the two edges' k-points lie 0.28 Å⁻¹ apart. The least direct gap is 2.33 eV, at Γ. Here k is in the reciprocal axes of the conventional cell."]}, "run_times": {"this_calculation": ["The learned potential PET-MAD, first guess at the structure, which DFT may not use (42 atoms): 14 s on 4 vCPUs (AMD EPYC).", "VASP, r²SCAN-L single point, 2 runs (42 atoms): 9.7 min (9 k-points, spin-polarised, light settings) and 21 min (24 k-points) on 16 vCPUs (AMD EPYC).", "The learned potential PET-OMat, finite-difference Hessian to precondition DFT's relaxation (42 atoms): 12 s on 4 vCPUs (AMD EPYC).", "VASP, r²SCAN-L relaxation (42 atoms, 9 k-points, 5 steps): 31 min on 16 vCPUs (AMD EPYC).", "VASP, r²SCAN-L single point with band energies (42 atoms, 12 k-points, bands at 79 k-points): 51 min on 16 vCPUs (AMD EPYC).", "Together these used 30 vCPU-hours."]}}